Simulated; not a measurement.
{"formula": "SrO", "space_group": "Fm-3m", "property": "relaxed structure and ground state", "method": {"name": "r²SCAN0", "program": "dft", "in_general": "The crystal is relaxed with density functional theory in a plane-wave PAW code, using r²SCAN0, a hybrid of r²SCAN with a quarter of exact exchange, with spin. DFT starts from a learned potential's guess (PET-MAD or PET-OMat) where that lies near the starting structure, and from the starting structure too where the guess goes far. A few collinear magnetic orders are tried wherever a moment survives, and the relaxation keeps the starting symmetry unless such an order lowers it. All this is at 0 K, for perfectly ordered crystals, without zero-point energy, spin–orbit coupling, a Hubbard U or long-range dispersion forces. Here r²SCAN relaxes each crystal first and searches its magnetic orders. r²SCAN0 then relaxes it again on a coarser k-mesh, and its energy is corrected to the usual mesh by the change that r²SCAN shows between the two. In HSE06, where we tested it, that leaves an error of about 2 meV per atom in an insulator, and up to 20 in a metal. Where both functionals give a crystal no moments and a gap of over 0.15 eV, and r²SCAN shows that the coarser mesh displaces its structure, that is corrected in the same way."}, "values": {"volume_Å3_per_atom": 16.95, "density_g_per_cm3": 5.08, "formation_energy_eV_per_atom": -2.958, "band_gap_eV": 5.85, "least_direct_gap_eV": 5.93, "magnetic_order": "none"}, "structure": {"cell": {"a": 5.137}, "sites": [["Sr", "4a", 0, 0, 0], ["O", "4b", 0.5, 0.5, 0.5]], "relaxed_in": "r²SCAN0", "starting_structure": "a measured one from the Crystallography Open Database", "before_relaxation": {"space_group": "Fm-3m", "cell": {"a": 5.143}, "sites": [["Sr", "4a", 0, 0, 0], ["O", "4b", 0.5, 0.5, 0.5]]}}, "measured": ["Measured at 298 K: a = 5.161 Å (Verbraeken et al., Journal of Materials Chemistry, 2009; COD 7200689). The relaxed volume is 1.4% smaller.", "The calculation began from the structure of COD 7102430 (Hayward, Chemical Communications, 2004, doi:10.1039/b312792c)."], "notes_on_the_results": {"notes": ["Relaxed SrO: space group Fm-3m, 2 atoms in the primitive cell, 16.95 Å³ per atom, 5.08 g/cm³", "Neighbours: Sr has 6 O at 2.57 Å [SrO₆ octahedron]. O has 6 Sr at 2.57 Å. The shortest Sr–Sr distance is 3.63 Å.", "Formation energy: −2.958 eV per atom, from fcc Sr (space group Fm-3m, ferromagnetic in the lowest state that our search found in r²SCAN0, unlike the real metal) and O₂ molecules.", "Magnetism: no moments.", "r²SCAN had relaxed the crystal to 17.17 Å³ per atom.", "Band gap (r²SCAN0): 5.85 eV, indirect, from Γ to X. The least direct gap is 5.93 eV, at X. On this structure r²SCAN's gap is 3.79 eV, and its least direct gap is 3.87 eV."]}, "run_times": {"this_calculation": ["r²SCAN single point, 4 runs (2 atoms): from 1 s (10×10×10 k-mesh) to 2 s (7×7×7 k-mesh, spin-polarised) on 4 vCPUs (Intel Xeon), summing to 5 s.", "r²SCAN relaxation (2 atoms, 7×7×7 k-mesh, 4 steps): 2 s on 4 vCPUs (Intel Xeon).", "r²SCAN0 relaxation (2 atoms, 5×5×5 k-mesh, 4 steps): 7 s on 16 vCPUs (Intel Xeon).", "r²SCAN single point with band energies, 2 runs (2 atoms, 7×7×7 k-mesh): 1 s (bands at 72 k-points) and 1 s (bands at 5 k-points) on 4 vCPUs (Intel Xeon).", "r²SCAN0 single point with band energies (2 atoms, 5×5×5 k-mesh, bands at 1 k-point): 2 s on 16 vCPUs (Intel Xeon).", "Together these used 3.0 vCPU-minutes."]}}